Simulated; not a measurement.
{"formula": "TlCoNpS3", "space_group": "Cmcm", "property": "Mössbauer parameters", "of": {"nucleus": "237Np"}, "method": {"name": "r²SCAN", "program": "dft", "known_error": "In our tests its isomer shifts missed 6 measured ones by 6 mm/s on average, of a range of 92."}, "notes": ["The parameters are for atoms at rest. They are calculated with harder PAW data than usual. Velocities are for the γ ray of 59.54 keV. The coupling is eQVzz, for the ground level's tabulated quadrupole moment Q of +3886 mb (Stone, IAEA, INDC(NDS)-0833, 2021).", "The isomer shift is against NpAl₂, from the density at the nucleus by a straight line that is fitted to the measured shifts of 6 sites. So few sites, of which only one is in a metal, make the known error itself unsure. The one of Np(VI) was missed by 16 mm/s when it was left out of the fit. We haven't compared this nucleus's calculated couplings with measured ones.", "Spin–orbit coupling is left out, which can move the gradients at and beside Tl and Np. In our tests it moved some heavy elements' by next to nothing, and Bi's in Bi₂Se₃ by over half.", "The gradients are those of the magnetic state, whose order, uneven filling of the orbitals or slight distortion can give a site a gradient or an asymmetry that the structure's symmetry forbids.", "The remaining notes are on the crystal's structure and ground state.", "A partly filled 5f shell has several states in r²SCAN, and a calculation can end in one that is up to 0.1 eV per atom above the lowest, with another gap and another ranking of the magnetic orders.", "The ground state's moments on neptunium are the spins alone, without the orbital moments that spin–orbit coupling brings. The real moments on neptunium, and their order, may be quite different, or they may vanish.", "r²SCAN puts the filled 5f levels of neptunium too high and the empty ones too low, so the real gap may be much wider than r²SCAN's.", "r²SCAN can choose the wrong magnetic order, or give one to a crystal that really has none.", "r²SCAN puts the magnetic metals Cr, Fe and Co too low in energy beside many of their compounds, so this crystal's energy above the hull may be too high."], "values": {"sites": {"Np": {"isomer_shift_mm_per_s": 3, "quadrupole_coupling_mm_per_s": null}}}, "structure": {"cell": {"a": 3.941, "b": 14.064, "c": 10.386}, "sites": [["Tl", "4c", 0, 0.2646, 0.25], ["Co", "4c", 0, 0.5447, 0.25], ["Np", "4a", 0, 0, 0], ["S", "4c", 0, 0.9458, 0.25], ["S", "8f", 0, 0.3745, 0.5614]], "relaxed_in": "r²SCAN", "starting_structure": "a calculated one from the Alexandria database"}, "ground_state": {"method": "r²SCAN", "program": "dft", "energy_above_hull_meV_per_atom": 19, "magnetic_order": "antiferromagnetic"}, "notes_on_the_results": {"notes": ["At Np the calculation gives a quadrupole coupling eQVzz of +27.09 mm/s, from Vzz = +13.8 at 48° to its shortest bond (to S) and η = 0.57, with Vzz in 10²¹ V/m².", "No quadrupole coupling is given as a value, since the f shell may be partly filled, and this calculation can't be relied on for which of its orbitals are filled.", "No hyperfine field is given, since at Np it usually comes mostly from the 5f electrons' orbital moment, which needs spin–orbit coupling."]}, "run_times": {"this_property": ["r²SCAN single point with electric field gradients (24 atoms, 72 k-points, spin-polarised, 800 eV cutoff): 11 min on 32 vCPUs (Intel Xeon)."]}}